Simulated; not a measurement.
{"formula": "SrCuScTe2S", "space_group": "Cmcm", "property": "effective masses", "method": {"name": "r²SCAN without spin–orbit coupling or phonons, as the bare bands' conductivity masses, averaged over each edge's carriers at 300 K", "program": "The DFT code and BoltzTraP2 26.3.1", "known_error": "In our tests against HSE06 with spin–orbit coupling, r²SCAN's mean masses were 8% off for the electrons of 12 semiconductors and 13% off for the holes of nine, which were mostly too light."}, "notes": ["A carrier's mass is the harmonic mean over directions.", "The distance to the next band is the least at one k-point, among the states within 0.1 eV of the edge.", "Spin–orbit coupling on its heavy atoms can change the masses markedly.", "Coordinates of k are in the reciprocal axes of the conventional cell.", "The remaining notes are on the crystal's structure and ground state.", "r²SCAN puts Cu's and Ag's filled d levels too high, so such a compound's gap is typically 0.6 to 1.1 eV too narrow, and can close."], "values": {"electron_mass_mₑ": 0.52, "electron_masses_by_direction_mₑ": {"along a": 0.32, "along b": 0.65, "along c": 0.92}, "electron_density_of_states_mass_mₑ": 0.55, "effective_density_of_conduction_states_at_300_K_per_cm3": 1e+19, "conduction_bottom_at": "zone-boundary point k = (0, 1, 0)", "distance_to_the_next_conduction_band_eV": 0.34, "hole_mass_mₑ": 0.45, "hole_masses_by_direction_mₑ": {"along a": 0.21, "along b": 0.66, "along c": 1.9}, "hole_density_of_states_mass_mₑ": 0.6, "effective_density_of_valence_states_at_300_K_per_cm3": 1.2e+19, "valence_top_at": "Γ", "distance_to_the_next_valence_band_eV": 0.1}, "structure": {"cell": {"a": 4.111, "b": 14.204, "c": 10.253}, "sites": [["Sr", "4c", 0, 0.2769, 0.25], ["Cu", "4c", 0, 0.5184, 0.25], ["Sc", "4a", 0, 0, 0], ["Te", "8f", 0, 0.3602, 0.5586], ["S", "4c", 0, 0.9373, 0.25]], "relaxed_in": "r²SCAN", "starting_structure": "a calculated one from the Open Quantum Materials Database"}, "ground_state": {"method": "r²SCAN", "program": "dft", "energy_above_hull_meV_per_atom": 45, "magnetic_order": "none"}, "run_times": {"this_property": ["r²SCAN single point with band energies (12 atoms, 96 k-points, bands at 42 k-points): 22 s on 4 vCPUs (AMD EPYC).", "r²SCAN single point with band energies, 5 runs (12 atoms, 96 k-points): from 16 s (bands at 102 k-points) to 30 s (bands at 320 k-points) on 16 vCPUs (AMD EPYC), summing to 1.8 min.", "BoltzTraP2, band interpolation and Boltzmann transport (12 atoms, 6 bands, 583 irreducible k-points): 11 s on 4 vCPUs (Intel Xeon).", "Together these used 31 vCPU-minutes."]}}